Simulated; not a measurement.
{"series": "A free film of polar orthorhombic (Pca2₁) Hf0.5Zr0.5O2 with (111) faces, 8 layers of cations thick, at its crystal's own lattice, with both faces ended alike", "what_changes": "the ending", "about": "These values are gathered from the members' own records, and the series may have further members that aren't given here. A pair of members is compared in the methods that have both. The methods disagree on it if two put it in opposite orders, each by more than any stated margin, and it's otherwise too close to tell if one is within that margin. Signs are counted likewise. A percentage is null where the mean size is within the margin. Agreement between methods doesn't show that they're right.", "quantities": [{"quantity": "the film's gap, in eV", "methods_and_checks": [{"for": ["bare"], "about": "Single points, in VASP unless another code is named, on r²SCAN+rVV10 structures that the learned potential PET-MAD searched, at 0 K with static nuclei. One-shot HSE06 is HSE06's energy and levels on r²SCAN+rVV10's orbitals, without self-consistency. The crystals' ionisation energies in HSE06, one-shot or self-consistent, against 9 from photoemission on oxides and GaN: 7% off on average (our mark is 10%), and 3 are too large in size; the changes between them are 71% off (mark 50%), and 24 of 27 go the right way. This missed our marks. A search with twice the effort, from another seed, found a lower form, by over 0.02 J/m², in 0 of 40 bare films that keep their phase. The largest gain was 0.00 J/m², or 0% of their mean surface energy. The records give the forms so found, but a film with no such start may have missed as much. One-shot gaps are wider than self-consistent ones by 10% in TiO2, 32% in CeO2, and within 5% of them in our other compounds that had both."}, {"for": ["4 × (H2O taken up) on each face"], "about": "Single points, in VASP unless another code is named, on r²SCAN+rVV10 structures that the learned potential PET-MAD searched, at 0 K with static nuclei. One-shot HSE06 is HSE06's energy and levels on r²SCAN+rVV10's orbitals, without self-consistency. The crystals' ionisation energies in HSE06, one-shot or self-consistent, against 9 from photoemission on oxides and GaN: 7% off on average (our mark is 10%), and 3 are too large in size; the changes between them are 71% off (mark 50%), and 24 of 27 go the right way. This missed our marks. A search with twice the effort, from another seed, found a lower form, by over 0.02 J/m², in 3 of 34 films with an ending or moved ions that keep their phase. The largest gain was 0.09 J/m², or 8% of their mean surface energy. The records give the forms so found, but a film with no such start may have missed as much. With hydrogen on the faces, the levels depend on which of several nearly tied arrangements is lowest. In 33 of our first 94 watered films with several forms, those within 0.1 eV of each other differed by over 0.5 eV in the vacuum's step, and by up to 1.9 eV, or 30% of an ionisation energy. One-shot gaps are wider than self-consistent ones by 10% in TiO2, 32% in CeO2, and within 5% of them in our other compounds that had both."}, {"for": ["4 × (O replaced by 2 F) on each face"], "about": "Single points, in VASP unless another code is named, on r²SCAN+rVV10 structures that the learned potential PET-MAD searched, at 0 K with static nuclei. One-shot HSE06 is HSE06's energy and levels on r²SCAN+rVV10's orbitals, without self-consistency. The crystals' ionisation energies in HSE06, one-shot or self-consistent, against 9 from photoemission on oxides and GaN: 7% off on average (our mark is 10%), and 3 are too large in size; the changes between them are 71% off (mark 50%), and 24 of 27 go the right way. This missed our marks. A search with twice the effort, from another seed, found a lower form, by over 0.02 J/m², in 3 of 34 films with an ending or moved ions that keep their phase. The largest gain was 0.09 J/m², or 8% of their mean surface energy. The records give the forms so found, but a film with no such start may have missed as much. One-shot gaps are wider than self-consistent ones by 10% in TiO2, 32% in CeO2, and within 5% of them in our other compounds that had both."}], "members": [{"member": "bare", "note": "Its faces have over 11 μC/cm² of uncancelled charge.", "r²SCAN+rVV10": 1.6, "one-shot HSE06": 2.81}, {"member": "4 × (H2O taken up) on each face", "note": "Its faces have over 11 μC/cm² of uncancelled charge. Some of its molecules are on no cation, and its levels depend on how those are turned, so they aren't compared."}, {"member": "4 × (O replaced by 2 F) on each face", "note": "Its faces have over 11 μC/cm² of uncancelled charge.", "r²SCAN+rVV10": 2.68, "one-shot HSE06": 3.96}], "agreement": {"margin": 0.05, "one-shot HSE06 against r²SCAN+rVV10": {"on_each_member's_sign": {"agree": 2, "disagree": 0}, "on_each_pair's_order": {"agree": 1, "disagree": 0}, "mean_difference": 1.24, "mean_absolute_difference_as_percent_of_the_mean_size": 58.2, "mean_absolute_difference_in_changes_between_members_as_percent_of_their_mean_size": 6.5}}}, {"quantity": "the vacuum's level beside the polarisation's negative face, over that beside its positive one, in eV", "methods_and_checks": [{"for": ["bare"], "about": "Single points, in VASP unless another code is named, on r²SCAN+rVV10 structures that the learned potential PET-MAD searched, at 0 K with static nuclei. One-shot HSE06 is HSE06's energy and levels on r²SCAN+rVV10's orbitals, without self-consistency. It hasn't been checked against measurements. A search with twice the effort, from another seed, found a lower form, by over 0.02 J/m², in 0 of 40 bare films that keep their phase. The largest gain was 0.00 J/m², or 0% of their mean surface energy. The records give the forms so found, but a film with no such start may have missed as much."}, {"for": ["4 × (O replaced by 2 F) on each face"], "about": "Single points, in VASP unless another code is named, on r²SCAN+rVV10 structures that the learned potential PET-MAD searched, at 0 K with static nuclei. One-shot HSE06 is HSE06's energy and levels on r²SCAN+rVV10's orbitals, without self-consistency. It hasn't been checked against measurements. A search with twice the effort, from another seed, found a lower form, by over 0.02 J/m², in 3 of 34 films with an ending or moved ions that keep their phase. The largest gain was 0.09 J/m², or 8% of their mean surface energy. The records give the forms so found, but a film with no such start may have missed as much."}], "members": [{"member": "bare", "note": "Its faces have over 11 μC/cm² of uncancelled charge.", "r²SCAN+rVV10": 3.11, "r²SCAN": 3.12, "PBEsol": 2.83, "LDA": 2.83}, {"member": "4 × (O replaced by 2 F) on each face", "note": "Its faces have over 11 μC/cm² of uncancelled charge.", "r²SCAN+rVV10": 1.71, "r²SCAN": 1.71, "PBEsol": 1.56, "LDA": 1.55}], "agreement": {"margin": 0.05, "all methods": {"on_each_member's_sign": {"agree": 2, "disagree": 0}, "on_each_pair's_order": {"agree": 1, "disagree": 0}}, "r²SCAN against r²SCAN+rVV10": {"on_each_member's_sign": {"agree": 2, "disagree": 0}, "on_each_pair's_order": {"agree": 1, "disagree": 0}, "mean_difference": 0.005, "mean_absolute_difference_as_percent_of_the_mean_size": 0.2, "mean_absolute_difference_in_changes_between_members_as_percent_of_their_mean_size": 0.7}, "PBEsol against r²SCAN+rVV10": {"on_each_member's_sign": {"agree": 2, "disagree": 0}, "on_each_pair's_order": {"agree": 1, "disagree": 0}, "mean_difference": -0.215, "mean_absolute_difference_as_percent_of_the_mean_size": 8.9, "mean_absolute_difference_in_changes_between_members_as_percent_of_their_mean_size": 9.3}, "LDA against r²SCAN+rVV10": {"on_each_member's_sign": {"agree": 2, "disagree": 0}, "on_each_pair's_order": {"agree": 1, "disagree": 0}, "mean_difference": -0.22, "mean_absolute_difference_as_percent_of_the_mean_size": 9.1, "mean_absolute_difference_in_changes_between_members_as_percent_of_their_mean_size": 8.6}}}, {"quantity": "the polar shift in the film's middle, as a percentage of the crystal's", "methods_and_checks": [{"for": ["bare"], "about": "Single points, in VASP unless another code is named, on r²SCAN+rVV10 structures that the learned potential PET-MAD searched, at 0 K with static nuclei. One-shot HSE06 is HSE06's energy and levels on r²SCAN+rVV10's orbitals, without self-consistency. It hasn't been checked against measurements. A search with twice the effort, from another seed, found a lower form, by over 0.02 J/m², in 0 of 40 bare films that keep their phase. The largest gain was 0.00 J/m², or 0% of their mean surface energy. The records give the forms so found, but a film with no such start may have missed as much."}, {"for": ["4 × (H2O taken up) on each face"], "about": "Single points, in VASP unless another code is named, on r²SCAN+rVV10 structures that the learned potential PET-MAD searched, at 0 K with static nuclei. One-shot HSE06 is HSE06's energy and levels on r²SCAN+rVV10's orbitals, without self-consistency. It hasn't been checked against measurements. A search with twice the effort, from another seed, found a lower form, by over 0.02 J/m², in 3 of 34 films with an ending or moved ions that keep their phase. The largest gain was 0.09 J/m², or 8% of their mean surface energy. The records give the forms so found, but a film with no such start may have missed as much. With hydrogen on the faces, the levels depend on which of several nearly tied arrangements is lowest. In 33 of our first 94 watered films with several forms, those within 0.1 eV of each other differed by over 0.5 eV in the vacuum's step, and by up to 1.9 eV, or 30% of an ionisation energy."}, {"for": ["4 × (O replaced by 2 F) on each face"], "about": "Single points, in VASP unless another code is named, on r²SCAN+rVV10 structures that the learned potential PET-MAD searched, at 0 K with static nuclei. One-shot HSE06 is HSE06's energy and levels on r²SCAN+rVV10's orbitals, without self-consistency. It hasn't been checked against measurements. A search with twice the effort, from another seed, found a lower form, by over 0.02 J/m², in 3 of 34 films with an ending or moved ions that keep their phase. The largest gain was 0.09 J/m², or 8% of their mean surface energy. The records give the forms so found, but a film with no such start may have missed as much."}], "members": [{"member": "bare", "note": "Its faces have over 11 μC/cm² of uncancelled charge.", "r²SCAN+rVV10": 75.0}, {"member": "4 × (H2O taken up) on each face", "note": "Its faces have over 11 μC/cm² of uncancelled charge. Some of its molecules are on no cation, and its levels depend on how those are turned, so they aren't compared.", "r²SCAN+rVV10": 75.0}, {"member": "4 × (O replaced by 2 F) on each face", "note": "Its faces have over 11 μC/cm² of uncancelled charge.", "r²SCAN+rVV10": 77.0}]}]}